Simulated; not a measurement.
{"formula": "TiNbO4", "space_group": "I4_1md", "property": "magnetic ordering temperature, exchange couplings and magnons", "method": {"name": "r²SCAN+U (U = 1.4 eV on Ti) fit to collinear orders' energies, with a classical Monte Carlo", "program": "The DFT code and UppASD 6.0.2", "known_error": "On oxides and fluorides with a U it was mostly too low, and came within a quarter of the measured ordering temperature for 7 of 9 in our first test but only 1 of 11 in a second, where it gave 0.1 to 2 times the measured one, and it was far too high for a ferromagnetic iodide."}, "notes": ["These values belong to the calculated collinear order, which may well not be the real one, and another order would have others.", "The couplings are from the energies of collinear orders, with the relaxed crystal held. 13 runs were made, in cells of up to 24 atoms. The k-meshes have 72 to 125 points.", "The model leaves out anisotropy, which can hold a collinear order against a small gain.", "The Curie–Weiss temperature is much rougher than an ordering temperature, and can have the wrong sign where couplings compete.", "A coupling's neighbours are the number of such pairs that an atom of its first site has, on average.", "With the same couplings, quantum spins S would have mean-field and Curie–Weiss temperatures (S + 1)/S times as large as these classical ones.", "With a U the couplings and magnons may still be too strong. Classical spins order too low, which can hide that in the temperature.", "The remaining notes are on the crystal's structure and ground state.", "r²SCAN+U can choose the wrong magnetic order, or give one to a crystal that really has none.", "A U can give moments to a compound with one d electron that really has none, as it does the metal SrVO₃, and VO₂, whose ions really pair."], "caution": "Some of these results are doubtful; see the notes after them.", "structure": {"cell": {"a": 6.679, "c": 6.141}, "sites": [["Ti", "4a", 0, 0, 0], ["Nb", "4a", 0, 0, 0.4875], ["O", "8b", 0, 0.1983, 0.7401], ["O", "8b", 0, 0.203, 0.2629]], "relaxed_in": "r²SCAN+U (U = 1.4 eV on Ti)", "starting_structure": "a guess, made by putting other elements into another crystal's structure, and relaxing or resizing it with learned potentials"}, "values": {"neel_temperature_K": null, "mean_field_temperature_K": null, "curie_weiss_temperature_K": 1.2, "model_keeps_the_order": false, "magnon_bandwidth_meV": null, "mean_spins_with_what_they_induce_μB": {"Ti": 1.0}, "chief_couplings": [{"pair": "Ti–Ti", "distance_Å": 3.68, "neighbours": 4, "spins": "25% opposed", "J_meV": 2.56}, {"pair": "Ti–Ti", "distance_Å": 5.63, "neighbours": 8, "spins": "half opposed", "J_meV": 0.03}, {"pair": "Ti–Ti", "distance_Å": 5.69, "neighbours": 4, "spins": "75% opposed", "J_meV": 0.01}, {"pair": "Ti–Ti", "distance_Å": 6.14, "neighbours": 2, "spins": "opposed", "J_meV": -2.49}, {"pair": "Ti–Ti", "distance_Å": 6.68, "neighbours": 2, "spins": "half opposed", "J_meV": -2.63}, {"pair": "Ti–Ti", "distance_Å": 6.68, "neighbours": 2, "spins": "half opposed", "J_meV": 0.04}]}, "ground_state": {"method": "r²SCAN+U", "program": "dft", "energy_above_hull_meV_per_atom": 0, "magnetic_order": "antiferromagnetic"}, "notes_on_the_results": {"notes": ["They are fitted to E = −Σ J e·e over pairs of unit vectors, so a positive J favours parallel spins. There are 6 couplings, out to 6.7 Å, which take in those of longer bonds. The fit misses the energies by 0.01 meV per spin, where those energies span 15 meV per spin.", "All of one atom's couplings add up to: Ti +10.1 meV. In such a sum each counts as positive where it favours this order. In the model, parallel spins lie 4.9 meV per spin above this order, with the structure held.", "Cooled in UppASD, the model ends in a spiral or canted state, 1.1 meV per spin below this order. That gain is 18.5% of the cooled state's energy. In that state the Ti–Ti pairs at 3.68 Å that are parallel in this order have a mean cosine of +0.23, and the Ti–Ti pairs at 3.68 Å that are opposed in this order have a mean cosine of +0.68.", "In a classical Monte Carlo (UppASD) the cooled state orders at 23 K, against 48 K in mean field. Since that state isn't the collinear order that was calculated, neither of its temperatures is given as a value."]}, "run_times": {"this_property": ["r²SCAN+U single point, 10 runs (24 atoms, spin-polarised): from 30 s to 60 s (both of those: 75 k-points) on 16 vCPUs, summing to 7.6 min.", "r²SCAN+U single point, 3 runs (spin-polarised): from 54 s (12 atoms, 5×5×5 k-mesh) to 2.9 min (24 atoms, 72 k-points) on 4 vCPUs (Intel Xeon), summing to 5.0 min.", "UppASD, classical Heisenberg Monte Carlo temperature scan with the model's ground state (4 spins and 44 couplings per cell, supercells of some thousands of spins): 30 s on 16 vCPUs (AMD EPYC).", "Together these used 2.5 vCPU-hours."]}}